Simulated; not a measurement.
{"formula": "La2ZnS4", "space_group": "P2_1/m", "property": "relaxed structure and formation energy", "method": {"name": "r²SCAN", "program": "dft", "known_error": "On compounds other than oxides and halides in our tests, it missed measured formation enthalpies by 0.06 eV per atom and volumes by 1.6% on average. Its competing phases and elements may have used any of our builds. Put on one zero, their energies agreed within 0.13 meV per atom in nine of ten, but about one magnetic run in fifty ended in another state."}, "notes": ["A learned potential took the relaxation's first steps, and DFT finished it. No distortion of lower symmetry was looked for, except any that an order of spins or orbitals brings, so the crystal may be unstable against one.", "The hull is built from a list of measured and predicted phases of these elements, in the same method. Most of those were relaxed by a learned potential and then loosely by DFT, which in a few left the potential's cell as it was.", "A label such as La1 counts that element's sites, in the structure's order."], "caution": "Some of these results are doubtful; see the notes after them.", "values": {"formation_energy_eV_per_atom": -1.995, "energy_above_hull_meV_per_atom": 83, "cohesive_energy_eV_per_atom": 5.02, "band_gap_eV": 1.09, "gap_is_direct": false, "least_direct_gap_eV": 1.3, "density_g_per_cm3": 4.71, "volume_Å3_per_atom": 23.74, "magnetic_order": "none", "dimensions_of_bonding": 3, "is_polar": false, "nearest_neighbours_Å": {"Zn–S": 2.29, "La–S": 2.83}, "neighbours": {"La1": "8 S (6 at 2.86 to 3.00 and 2 at 3.58 Å) and 2 Zn at 3.35 and 3.55 Å [1 more S at 4.13 Å]", "La2": "8 S (6 at 2.83 to 3.02 and 2 at 3.52 Å)", "Zn": "4 S (1 at 2.29 and 3 at 2.30 Å) and 1 La at 3.35 Å [ZnS₄ tetrahedron, angles 95 to 115°]", "S1": "1 Zn at 2.29 Å and 4 La (1 at 2.83, 1 at 2.86 and 2 at 3.52 Å)", "S2": "1 Zn at 2.30 Å and 4 La (1 at 2.84, 1 at 2.88 and 2 at 3.58 Å)", "S3": "1 Zn at 2.30 Å and 4 La (1 at 2.96, 2 at 3.00 and 1 at 3.02 Å)"}, "lowest_mixture_of_other_formulas": [{"formula": "La2S3", "space_group": "Pnma", "share_of_atoms": 0.714, "formation_energy_eV_per_atom": -2.517, "structure_is_from": "the Materials Project"}, {"formula": "ZnS", "space_group": "F-43m", "share_of_atoms": 0.286, "formation_energy_eV_per_atom": -0.982, "structure_is_from": "the Materials Project"}], "energy_above_that_mixture_meV_per_atom": 83}, "structure": {"cell": {"a": 6.579, "b": 6.622, "c": 8.023, "beta": 108.01}, "sites": [["La", "2e", 0.2214, 0.25, 0.0553], ["La", "2e", 0.2507, 0.25, 0.5633], ["Zn", "2e", 0.7575, 0.25, 0.1931], ["S", "2e", 0.5586, 0.25, 0.3823], ["S", "2e", 0.5623, 0.25, 0.9005], ["S", "4f", 0.0053, 0.5074, 0.257]], "relaxed_in": "r²SCAN", "before_relaxation": {"source": "a calculated one from the Alexandria database", "space_group": "P2_1/m", "cell": {"a": 6.595, "b": 6.65, "c": 8.014, "beta": 107.92}, "sites": [["La", "2e", 0.221, 0.25, 0.0554], ["La", "2e", 0.2479, 0.25, 0.5625], ["Zn", "2e", 0.7557, 0.25, 0.192], ["S", "2e", 0.5553, 0.25, 0.3828], ["S", "2e", 0.5574, 0.25, 0.8978], ["S", "4f", 0.0063, 0.5081, 0.2567]]}}, "notes_on_the_results": {"notes": ["Through its 8 S, La1 shares faces with 2 La, edges with 6 La and 4 Zn, and corners with 6 La. Through its 8 S, La2 shares faces with 2 La, edges with 6 La and 3 Zn, and corners with 6 La and 2 Zn. Through its 4 S, Zn shares edges with 7 La, and corners with 2 La.", "The formation energy is relative to double hcp La, hcp Zn and orthorhombic S₈.", "Another structure of this formula, one built by analogy with a form of Y₂ZnS₄, in space group Pnma, lies 16 meV per atom below the crystal. That structure has a formation energy of −2.011 eV per atom and 27.6 Å³ per atom, and is listed with 28 atoms in its primitive cell. On its own mesh of k-points, that structure's gap is 3.0 eV in r²SCAN.", "No moments survive from a start with parallel spins.", "The band gap is indirect, from Γ to the zone-boundary point k = (0.5, 0, 0). The least direct gap lies at the zone-boundary point k = (0.5, 0, 0). Here k is in the reciprocal axes of the conventional cell.", "At its size, the gap in r²SCAN is typically 20 to 40% too narrow, by our tests, and can be under half the real one."]}, "run_times": {"relaxation_and_ground_state": ["The learned potential PET-MAD, first guess at the structure, which DFT may not use (14 atoms): 13 s on 4 vCPUs (AMD EPYC).", "r²SCAN single point, 2 runs (14 atoms): 14 s (30 k-points, spin-polarised) and 28 s (120 k-points) on 4 vCPUs (Intel Xeon).", "r²SCAN relaxation (14 atoms, 30 k-points, 5 steps): 8 s on 16 vCPUs (Intel Xeon).", "r²SCAN single point with band energies (14 atoms, 30 k-points, bands at 76 k-points): 11 s on 16 vCPUs (Intel Xeon).", "r²SCAN single point with band energies, 2 runs (14 atoms, 30 k-points): 19 s (bands at 10 k-points) and 25 s (bands at 21 k-points) on 4 vCPUs (Intel Xeon).", "Together these used 12 vCPU-minutes."]}}